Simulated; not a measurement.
{"formula": "GeTeCl", "space_group": "P-1", "property": "spin–orbit splittings at the band edges", "method": {"name": "r²SCAN with spin–orbit coupling", "program": "dft", "known_error": "In our tests on 11 semiconductors with no atom heavier than tellurium, r²SCAN's split-off energies were typically 5% under the measured ones (in Carrier and Wei, arXiv:cond-mat/0403409), while its gaps are usually too narrow, and its spin splittings have had only one test against measurement (Sakano et al., arXiv:1205.3005)."}, "notes": ["The bands, and so the gap, were made self-consistent with spin–orbit coupling, with no atom moved.", "The crystal has an inversion, which with time reversal keeps every level twofold, so no band's spins are split.", "Coordinates of k are in the reciprocal axes of the conventional cell."], "caution": "The crystal's structure or ground state is in some doubt; see the notes after the results.", "values": {"r²SCAN_gap_without_the_coupling_eV": 0.27, "r²SCAN_gap_with_the_coupling_eV": 0.22, "valence_top_at": "zone-boundary point k = (0.5, −0.5, 0)", "conduction_bottom_at": "zone-boundary point k = (0, 0.5, −0.5)", "valence_spin_splitting_meV": 0, "valence_spin_splitting_coefficient_α_eV_Å": 0, "conduction_spin_splitting_meV": 0, "conduction_spin_splitting_coefficient_α_eV_Å": 0}, "structure": {"cell": {"a": 5.351, "b": 5.762, "c": 6.438, "alpha": 103.23, "beta": 108.73, "gamma": 104.73}, "sites": [["Ge", "2i", 0.1039, 0.0308, 0.3261], ["Te", "2i", 0.4085, 0.1976, 0.0612], ["Cl", "2i", 0.1994, 0.6642, 0.3085]], "relaxed_in": "r²SCAN+rVV10", "starting_structure": "a calculated one from the Alexandria database"}, "ground_state": {"method": "r²SCAN+rVV10", "program": "dft", "energy_above_hull_meV_per_atom": 60, "magnetic_order": "none"}, "notes_on_the_results": {"notes": ["Without the coupling, neither edge is a threefold level that lies clear of the other bands, so no split-off energy is given.", "The remaining notes are on the crystal's structure and ground state.", "In r²SCAN+rVV10, a gap as narrow as this crystal's is often half the real one, or less."]}, "run_times": {"this_property": ["r²SCAN single point, 2 runs (6 atoms): 6 s (64 k-points) and 13 s (245 k-points) on 4 vCPUs (Intel Xeon).", "r²SCAN single point with band energies (6 atoms, 144 k-points, bands at 388 k-points): 9 s on 16 vCPUs (Intel Xeon).", "r²SCAN single point with band energies, 4 runs (6 atoms, 144 k-points): from 12 s to 18 s (both of those: bands at 45 k-points) on 4 vCPUs (Intel Xeon), summing to 60 s.", "r²SCAN+SOC single point with band energies (6 atoms, 96 k-points, with a search for the band edges over many further k-points): 17 s on 16 vCPUs (Intel Xeon).", "Together these used 12 vCPU-minutes."]}}